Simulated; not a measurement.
{"formula": "YRh12B6", "space_group": "R-3m", "property": "Bader charges", "method": {"name": "r²SCAN, with Bader's analysis of the density", "program": "our DFT code", "known_error": "In our tests on over 100 crystals, our DFT code's and VASP's mean charges of an element differed by 0.01 e in the median, and by about 0.3 e at most, in perchlorates, where our DFT code's match a calculation with all the electrons."}, "notes": ["Sites are numbered by element in the order of the structure's list, and are given only where an element's atoms differ by 0.05 e or more.", "A Bader charge is not an oxidation state: in a salt it's usually smaller, and in an alloy it also counts how the atoms share the space.", "Our own script averages the atoms' charges, and gives any maximum of the density on a bond between two like atoms of a non-metal or metalloid to those atoms.", "Electrons between the atoms, as in an electride, count as an atom's unless the density has a maximum there."], "values": {"mean_charges_e": {"Y": 1.92, "Rh": -0.17, "B": 0.03}, "charges_of_unlike_sites_e": {"Rh1": -0.23, "Rh2": -0.12}, "mean_basin_volumes_Å3": {"Y": 16.2, "Rh": 14.7, "B": 7.4}}, "structure": {"cell": {"a": 10.152, "c": 7.956}, "sites": [["Y", "3a", 0, 0, 0], ["Rh", "18g", 0.3663, 0, 0.5], ["Rh", "18h", 0.0878, 0.9122, 0.3614], ["B", "18h", 0.1459, 0.8541, 0.6208]], "relaxed_in": "r²SCAN", "starting_structure": "a calculated one from the Alexandria database"}, "ground_state": {"method": "r²SCAN", "program": "our DFT code", "energy_above_hull_meV_per_atom": 56, "magnetic_order": "none"}, "run_times": {"this_property": ["Our DFT code, r²SCAN single point with Bader charges (19 atoms, 448 k-points): 37 s on 16 vCPUs (Intel Xeon)."]}}